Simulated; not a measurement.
{"material": "amorphous Hf₆₁Zr₂₃Sr₁₆ oxide", "family": "amorphous high-κ oxides", "design": {"base": "Hf", "second": "Sr", "second_percent": 16, "third": "Zr", "third_percent": 23, "fourth": null, "fourth_percent": 0, "nitrogen": 0}, "nominal_atomic_percent": {"Hf": 21.48, "O": 64.79, "Sr": 5.63, "Zr": 8.1}, "method": "One cell of this glass, which learned potentials quenched from the melt and DFT then relaxed. One cell's values scatter about the glass's. Springs kept the hot anions from pairing. So fast a quench leaves more disorder than a real glass has, and the composition may really crystallise or unmix. VASP then calculated the cells in r²SCAN+rVV10 at one k-point, without spin. A cell counts as relaxed if no force is over 0.15 eV/Å. A learned potential proposes how the ions follow a strain or a field, and directions in which it slides are pinned. That can leave one cell's modulus a fifth too high. The moduli are Voigt's averages, an upper bound. Neighbours are counted within 1.32 times the cation's usual distance to its three nearest anions, and their means are over the cations. The mean bond length averages each kind of bond's median. The formation energy is from the elements' crystals and molecules, whose runs had their own cutoff and k-meshes, with no correction. The electrons' responses are plain r²SCAN's. The spectrum is of independent electrons on a finer mesh, with the empty bands raised by HSE06's shift. Tauc's line is fitted where α is 30,000 to 200,000 per cm, and no gap is given where it ends well below the cells' lowest transitions. The index is at 633 nm, from ε∞ in a finite field, with that spectrum's dispersion.", "check_against_measurements": {"summary": "Against measurements on dense films and bulk glasses of oxides and oxynitrides, this method's mean error, and its root-mean-square error in a change, were: density 1% low and 5% (45 cases); Young's modulus 18% low and 21% (29 cases); index 1% high and 3% (34 cases); dielectric constant κ 3% low and 37% (76 cases); Tauc gap 13% low and 23% (31 cases, and 1 with no value). Over amorphous materials of all sorts, they were 1% high and 2% for 50 bond lengths, and 1% high and 13% for 53 coordination numbers. No formation energy or thermal conductivity was compared.", "properties": {"density": {"bar": "met", "least_change_taken_as_resolved": "12%"}, "Young's modulus": {"bar": "missed, with an error in a change of 21% (23% among films), against a bar of 11% and 64% for predicting no change", "least_change_taken_as_resolved": "26%"}, "refractive index": {"bar": "missed, with an error in a change of 4.1% among films, against a bar of 3.5% and 19% for predicting no change", "least_change_taken_as_resolved": "7%"}, "dielectric constant κ": {"bar": "missed, with an error in a change of 37% (45% among films), against a bar of 15% and 90% for predicting no change", "least_change_taken_as_resolved": "57%"}, "Tauc gap": {"bar": "missed, with an error in a change of 23%, against a bar of 9% and 39% for predicting no change", "least_change_taken_as_resolved": "26%"}, "mean bond length": {"bar": "missed, with an error in a change of 2.7% among films, against a bar of 2% and 22% for predicting no change", "least_change_taken_as_resolved": "4%"}, "mean coordination number": {"bar": "missed, with an error in a change of 13% (15% among films), against a bar of 10% and 69% for predicting no change", "least_change_taken_as_resolved": "17%"}}}, "atoms_in_the_cell": {"Hf": 21, "O": 63, "Sr": 5, "Zr": 8}, "density_g_per_cm3": 7.833, "youngs_modulus_gpa": 127.85, "mean_coordination": 6.441, "mean_bond_length_angstrom": 2.191, "formation_energy_ev_per_atom": -3.688, "static_dielectric_constant": 18.874, "refractive_index": 2.064, "tauc_gap_ev": 5.462, "bulk_modulus_gpa": 106.944, "shear_modulus_gpa": 49.145, "electronic_dielectric_constant": 4.137, "hse06_gap_between_levels_at_gamma_ev": 5.428, "failures": [], "structure_from_the_learned_potential": {"cubic_cell_side_angstrom": 10.822, "positions_angstrom": {"Hf": [[2.757, 1.318, 4.689], [6.404, 6.852, 3.469], [3.448, 2.043, 8.266], [0.396, 10.529, 3.032], [5.066, 6.75, 8.131], [2.085, 5.072, 8.872], [0.967, 7.591, 0.841], [1.409, 4.624, 3.496], [4.127, 4.39, 5.521], [10.089, 2.124, 4.893], [10.334, 10.803, 10.564], [7.917, 6.025, 0.125], [0.09, 10.57, 6.789], [7.925, 0.535, 7.706], [7.844, 8.282, 6.036], [4.487, 3.49, 2.411], [7.214, 3.898, 4.427], [8.138, 9.342, 2.207], [4.234, 6.885, 0.711], [9.734, 6.608, 2.989], [7.389, 3.688, 7.628]], "O": [[9.075, 9.614, 7.203], [6.154, 10.598, 8.444], [2.949, 0.893, 9.925], [0.201, 8.987, 10.37], [8.876, 6.742, 6.666], [1.055, 8.965, 7.252], [6.798, 10.394, 3.199], [8.491, 10.566, 9.69], [6.543, 5.213, 8.839], [6.966, 10.238, 6.01], [10.492, 2.127, 10.742], [3.687, 2.545, 6.218], [2.826, 8.375, 0.922], [8.271, 2.106, 3.915], [5.415, 5.013, 3.692], [8.138, 2.213, 8.877], [9.981, 6.245, 0.777], [6.979, 1.925, 6.466], [3.894, 8.173, 7.233], [3.756, 5.325, 7.274], [3.746, 5.056, 1.429], [0.457, 3.78, 5.167], [10.764, 6.475, 4.699], [1.594, 3.048, 8.033], [9.354, 4.318, 8.046], [5.693, 2.556, 3.844], [8.302, 8.133, 4.017], [3.161, 3.439, 9.972], [2.174, 10.182, 3.837], [1.563, 6.727, 9.964], [5.06, 7.727, 2.335], [0.219, 0.543, 8.726], [0.42, 4.39, 9.835], [0.934, 5.857, 7.372], [4.578, 0.141, 4.936], [3.961, 5.861, 9.655], [3.643, 0.13, 7.552], [10.103, 10.726, 4.748], [1.14, 0.172, 1.134], [2.782, 5.611, 4.666], [1.483, 3.577, 1.618], [10.419, 8.579, 2.375], [8.447, 4.074, 0.389], [7.854, 7.303, 1.778], [6.508, 8.154, 7.668], [9.69, 1.574, 6.837], [8.164, 7.577, 9.756], [5.052, 8.058, 9.868], [6.751, 9.727, 0.767], [9.322, 0.039, 1.614], [3.563, 1.587, 2.058], [3.039, 3.274, 3.918], [6.024, 5.774, 0.571], [0.751, 1.668, 3.499], [6.009, 7.65, 5.206], [5.347, 2.85, 8.601], [1.177, 6.375, 2.423], [6.161, 4.488, 6.092], [5.644, 2.954, 0.863], [7.993, 5.517, 3.614], [8.707, 3.84, 5.754], [10.209, 4.54, 2.84], [1.378, 1.072, 6.008]], "Sr": [[10.304, 7.548, 8.561], [7.639, 1.697, 0.477], [4.314, 10.008, 2.346], [2.059, 7.648, 5.521], [2.602, 9.379, 9.21]], "Zr": [[6.873, 9.106, 9.705], [5.108, 4.145, 10.151], [10.208, 5.248, 6.244], [6.569, 0.89, 4.634], [10.514, 2.721, 8.691], [2.177, 1.867, 0.663], [5.022, 9.813, 6.795], [10.435, 4.129, 0.847]]}}, "structure_relaxed_by_dft": {"cubic_cell_side_angstrom": 10.789, "positions_angstrom": {"Hf": [[2.75, 1.31, 4.643], [6.381, 6.851, 3.467], [3.468, 2.005, 8.234], [0.376, 10.51, 2.991], [5.055, 6.702, 8.118], [2.1, 5.045, 8.847], [0.941, 7.57, 0.837], [1.418, 4.631, 3.488], [4.121, 4.362, 5.522], [10.064, 2.126, 4.872], [10.303, 10.773, 10.511], [7.87, 5.988, 0.108], [0.08, 10.535, 6.748], [7.881, 0.552, 7.676], [7.822, 8.275, 6.019], [4.466, 3.501, 2.442], [7.195, 3.899, 4.445], [8.113, 9.308, 2.192], [4.209, 6.864, 0.723], [9.693, 6.586, 2.983], [7.388, 3.698, 7.623]], "O": [[9.035, 9.591, 7.187], [6.113, 10.555, 8.394], [3.032, 0.854, 9.917], [0.186, 8.95, 10.324], [8.853, 6.728, 6.625], [1.044, 8.921, 7.192], [6.786, 10.384, 3.175], [8.46, 10.545, 9.643], [6.565, 5.212, 8.877], [6.952, 10.228, 5.985], [10.467, 2.11, 10.705], [3.682, 2.501, 6.19], [2.803, 8.346, 0.94], [8.225, 2.116, 3.882], [5.402, 5.021, 3.699], [8.118, 2.22, 8.859], [9.946, 6.218, 0.771], [6.962, 1.962, 6.429], [3.874, 8.095, 7.206], [3.761, 5.238, 7.305], [3.692, 5.056, 1.479], [0.475, 3.765, 5.148], [10.754, 6.461, 4.678], [1.621, 3.013, 8.009], [9.34, 4.324, 8.031], [5.629, 2.593, 3.915], [8.267, 8.107, 4.006], [3.158, 3.401, 9.959], [2.147, 10.118, 3.812], [1.573, 6.699, 9.943], [5.052, 7.727, 2.324], [0.249, 0.531, 8.686], [0.423, 4.367, 9.799], [0.949, 5.822, 7.36], [4.553, 0.122, 4.889], [3.959, 5.819, 9.657], [3.612, 0.098, 7.487], [10.047, 10.694, 4.716], [1.152, 0.163, 1.1], [2.788, 5.608, 4.687], [1.482, 3.567, 1.613], [10.359, 8.557, 2.357], [8.403, 4.049, 0.398], [7.817, 7.269, 1.77], [6.487, 8.11, 7.638], [9.651, 1.565, 6.818], [8.151, 7.557, 9.726], [5.04, 8.009, 9.846], [6.734, 9.702, 0.754], [9.304, 0.042, 1.597], [3.517, 1.585, 2.117], [3.012, 3.28, 3.922], [5.991, 5.726, 0.617], [0.735, 1.667, 3.455], [5.954, 7.717, 5.179], [5.353, 2.839, 8.576], [1.161, 6.378, 2.432], [6.151, 4.537, 6.114], [5.602, 2.919, 0.898], [7.974, 5.517, 3.631], [8.705, 3.819, 5.743], [10.18, 4.522, 2.841], [1.329, 1.09, 5.935]], "Sr": [[10.281, 7.503, 8.528], [7.603, 1.668, 0.498], [4.297, 9.992, 2.285], [2.057, 7.716, 5.371], [2.584, 9.327, 9.169]], "Zr": [[6.854, 9.078, 9.655], [5.099, 4.111, 10.143], [10.203, 5.236, 6.219], [6.54, 0.9, 4.614], [10.498, 2.713, 8.658], [2.193, 1.862, 0.651], [4.996, 9.735, 6.729], [10.404, 4.106, 0.845]]}}, "run_times": ["melt and quench on the learned potential PET-MAD-S 1.6 (with VASP's single points, to correct its pressure), 6 runs (97 to 102 atoms): 6,434 to 7,731 s each on 4 vCPUs (AMD EPYC).", "r²SCAN+rVV10 relaxation in VASP, 6 runs (97 to 102 atoms): 414 to 948 s each on 16 vCPUs (AMD EPYC).", "r²SCAN response to a field in VASP, 4 runs (97 to 102 atoms): 965 to 1,862 s each on 16 vCPUs (AMD EPYC, Intel Xeon).", "r²SCAN+rVV10 force constants in VASP, 4 runs (97 to 102 atoms): 756 to 1,417 s each on 16 vCPUs (AMD EPYC).", "r²SCAN+rVV10 elastic constants in VASP, 6 runs (97 to 102 atoms): 1,323 to 1,867 s each on 16 vCPUs (AMD EPYC, Intel Xeon).", "HSE06 levels in VASP, 4 runs (97 to 102 atoms): 296 to 386 s each on 16 vCPUs (AMD EPYC, Intel Xeon).", "r²SCAN optical spectrum in VASP, 4 runs (97 to 102 atoms): 658 to 1,226 s each on 16 vCPUs (AMD EPYC, Intel Xeon)."]}